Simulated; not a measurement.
{"formula": "Hf3Fe2Ru", "space_group": "P4/mmm", "property": "relaxed structure and formation energy", "method": {"name": "r²SCAN", "program": "our DFT code", "known_error": "On magnetic metals in our tests, it missed measured formation enthalpies by 0.08 eV per atom and volumes by 2% on average. Its competing phases and elements may have used any of our builds. Put on one zero, their energies agreed within 0.13 meV per atom in nine of ten, but about one magnetic run in fifty ended in another state."}, "notes": ["A learned potential took the relaxation's first steps, and DFT finished it. No distortion of lower symmetry was looked for, except any that an order of spins or orbitals brings, so the crystal may be unstable against one.", "The values with spin–orbit coupling rest on a further run, with no atom moved and the spins started along c. All the others leave it out. In our tests on six compounds, our DFT code and VASP differed by 0.01 eV per atom on average in the coupling's effect on the formation energy.", "The hull is built from a list of measured and predicted phases of these elements, in the same method. Most of those were relaxed by a learned potential and then loosely by DFT, which in a few left the potential's cell as it was.", "In our tests the cohesive energies of 22 transition metals missed by 0.4 eV per atom on average, and a compound carries its elements' errors in proportion.", "The states at the Fermi level are averaged over about 0.1 eV.", "A label such as Hf1 counts that element's sites, in the structure's order.", "The formation energy is relative to hcp Hf, ferromagnetic bcc Fe and hcp Ru.", "Our list of phases has no other structure of this formula, so none was compared.", "r²SCAN puts the magnetic metals Cr, Fe and Co too low in energy beside many of their compounds, so one that has been made can seem unstable, most of all where that element is among its competing phases. In our tests, the formation energies of CoSb, Co₂P, Zr₂Co, HfCo₂, FeGe, FeSi and Cr₃Si lay about 0.1 to 0.2 eV per atom above measured ones, but those of Pt's alloys with Cr or Fe (CrPt₃, FePt, FePt₃ and Fe₃Pt) lay about as far below.", "r²SCAN can give a metal moments that are too large, or that the real one lacks, and can choose the wrong order."], "values": {"formation_energy_eV_per_atom": -0.374, "energy_above_hull_meV_per_atom": 42, "cohesive_energy_eV_per_atom": 6.16, "band_gap_eV": 0.0, "states_at_fermi_level_per_eV_per_atom": 0.23, "unenhanced_sommerfeld_coefficient_mJ_per_K2_per_mol_of_atoms": 0.54, "density_g_per_cm3": 12.98, "volume_Å3_per_atom": 15.95, "magnetic_order": "antiferromagnetic", "kind_of_order_is_decided_in_this_method": true, "net_moment_μB_per_formula_unit": 0.0, "formation_energy_with_spin_orbit_eV_per_atom": -0.385, "band_gap_with_spin_orbit_eV": 0.0, "states_at_fermi_level_with_spin_orbit_per_eV_per_atom": 0.24, "dimensions_of_bonding": 3, "is_polar": false, "nearest_neighbours_Å": {"Hf–Fe": 2.72, "Hf–Ru": 2.78}, "neighbours": {"Hf1": "8 Fe at 2.74 Å and 6 Hf (2 at 3.09 and 4 at 3.18 Å)", "Hf2": "4 Fe at 2.72 Å, 4 Ru at 2.78 Å and 6 Hf (1 at 3.09, 4 at 3.18 and 1 at 3.27 Å)", "Fe": "8 Hf (4 at 2.72 and 4 at 2.74 Å), 5 Fe (1 at 3.11 and 4 at 3.18 Å) and 1 Ru at 3.17 Å", "Ru": "8 Hf at 2.78 Å, 2 Fe at 3.17 Å and 4 Ru at 3.18 Å"}, "lowest_mixture_of_other_formulas": [{"formula": "HfFe2", "space_group": "Fd-3m", "share_of_atoms": 0.5, "formation_energy_eV_per_atom": -0.256, "structure_is_from": "the Materials Project"}, {"formula": "HfRu", "space_group": "Pm-3m", "share_of_atoms": 0.333, "formation_energy_eV_per_atom": -0.864, "structure_is_from": "the Materials Project"}, {"formula": "Hf", "share_of_atoms": 0.167}], "energy_above_that_mixture_meV_per_atom": 42}, "structure": {"cell": {"a": 3.183, "c": 9.449}, "sites": [["Hf", "1a", 0, 0, 0], ["Hf", "2g", 0, 0, 0.3271], ["Fe", "2h", 0.5, 0.5, 0.1645], ["Ru", "1d", 0.5, 0.5, 0.5]], "relaxed_in": "r²SCAN", "before_relaxation": {"source": "a calculated one from the Alexandria database", "space_group": "P4/mmm", "cell": {"a": 3.175, "c": 9.529}, "sites": [["Hf", "1a", 0, 0, 0], ["Hf", "2g", 0, 0, 0.3268], ["Fe", "2h", 0.5, 0.5, 0.1642], ["Ru", "1d", 0.5, 0.5, 0.5]]}}, "notes_on_the_results": {"notes": ["Its electrons could fill whole bands, but these overlap the next by at least 1.21 eV."]}, "run_times": {"relaxation_and_ground_state": ["The learned potential PET-OMat, first guess at the structure, which DFT may not use (6 atoms): 8 s on 4 vCPUs (AMD EPYC).", "Our DFT code, r²SCAN single point, 18 runs: from 7 s (6 atoms, 100 k-points, spin-polarised) to 58 s (12 atoms, 216 k-points, spin-polarised, light settings) on 4 vCPUs (AMD EPYC), summing to 9.0 min.", "Our DFT code, r²SCAN single point, 2 runs (12 atoms, 288 k-points, spin-polarised, light settings): 19 to 21 s each on 16 vCPUs (AMD EPYC).", "Our DFT code, r²SCAN relaxation, 8 runs (spin-polarised): from 14 s (6 atoms, 392 k-points, 6 steps) to 46 s (12 atoms, 210 k-points, 5 steps) on 16 vCPUs (AMD EPYC), summing to 2.7 min.", "Our DFT code, r²SCAN single point, 6 runs (spin-polarised, light settings): from 41 s (6 atoms, 392 k-points) to 1.9 min (12 atoms, 216 k-points) on 4 vCPUs (AMD EPYC), summing to 7.7 min.", "Our DFT code, r²SCAN single point with band energies (6 atoms, 968 k-points, bands at 234 k-points, spin-polarised): 20 s on 16 vCPUs (AMD EPYC).", "Our DFT code, r²SCAN single point with density of states (6 atoms, 243 k-points, 1,944-point k-mesh for the density of states, spin-polarised): 45 s on 4 vCPUs (AMD EPYC).", "Our DFT code, r²SCAN+SOC single point with density of states (6 atoms, 243 k-points, 1,944-point k-mesh for the density of states): 36 s on 16 vCPUs (AMD EPYC).", "Together these used 2.3 vCPU-hours."]}}